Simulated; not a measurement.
{"formula": "Cs2PrNpO6", "space_group": "Fm-3m", "property": "effective masses", "method": {"name": "r²SCAN without spin–orbit coupling or phonons, as the bare bands' conductivity masses, averaged over each edge's carriers at 300 K", "program": "Our DFT code and BoltzTraP2 26.3.1"}, "notes": ["The distance to the next band is the least at one k-point, among the states within 0.1 eV of the edge.", "Real 4f levels, which are left out, can lie within the gap, and then take the place of a band edge.", "Values are capped at 50 mₑ. A heavier mass is only rough, and the interpolation's noise can make it far too light.", "In reality an actinide's 5f bands are much changed by spin–orbit coupling and by correlation, which are left out, so the figures for any edge that is made of them are only a rough guide.", "The remaining notes are on the crystal's structure and ground state.", "Pr is calculated as trivalent, with its 4f electrons held in the core, so their moment and levels are left out. Its PAW file is pslibrary's, regenerated with an added f projector that was set by agreement with VASP.", "With spin–orbit coupling a gap in r²SCAN is usually too narrow, so it needn't be nearer the real one than the gap without.", "The ground state's values with spin–orbit coupling are our DFT code's without it, plus the changes that VASP finds in r²SCAN, since our DFT code can't add it with our PAW files that hold 4f electrons in the core."], "caution": "Some of these results are doubtful; see the notes after them.", "values": {"electron_mass_mₑ": "over 50", "electron_density_of_states_mass_mₑ": 46, "effective_density_of_conduction_states_at_300_K_per_cm3": 7.8e+21, "conduction_bottom_at": "Γ", "distance_to_the_next_conduction_band_eV": 0.76, "hole_mass_mₑ": 2.6, "hole_density_of_states_mass_mₑ": 7.4, "effective_density_of_valence_states_at_300_K_per_cm3": 5.1e+20, "valence_top_at": "Γ", "distance_to_the_next_valence_band_eV": 0.0}, "structure": {"cell": {"a": 8.935}, "sites": [["Cs", "8c", 0.25, 0.25, 0.25], ["Pr", "4a", 0, 0, 0], ["Np", "4b", 0.5, 0.5, 0.5], ["O", "24e", 0.2726, 0, 0]], "relaxed_in": "r²SCAN", "starting_structure": "a calculated one from the Alexandria database"}, "ground_state": {"method": "r²SCAN", "program": "our DFT code", "energy_above_hull_meV_per_atom": 48, "magnetic_order_without_4f_moments": "none"}, "notes_on_the_results": {"notes": ["Electrons, whose edge lies at Γ: 1300 mₑ in all directions. Their density-of-states mass, with all bands and valleys, is 45.7 mₑ. At the edge's own wavevector, the next band lies 1.00 eV higher. Among the states within 0.1 eV of the edge, that vertical distance falls to about 0.76 eV.", "Three bands meet at the valence top, to within 5 meV.", "The gap of these bands, 1.35 eV, is well under HSE06's with spin–orbit coupling, 2.55, so their edges may be other states than the real ones, or have other shapes.", "The remaining notes are on the crystal's structure and ground state.", "Pr's filled 4f level can really lie above the anions' bands, and narrow the gap greatly. Pr is really tetravalent in oxides such as PrO₂, but is held trivalent here. By this crystal's formula, its anions need more than three electrons from each Pr, so it may really hold Pr⁴⁺, with another gap, a smaller volume and a lower energy.", "The ground state's band edges weren't searched for again with spin–orbit coupling, so its gap with that may be too wide."], "on_the_method": {"known_error": "We have no test on bands as narrow as its electrons', whose masses depend strongly on the functional, and whose real carriers often hop as small polarons."}}, "run_times": {"this_property": ["Our DFT code, r²SCAN single point with band energies, 2 runs (10 atoms, 4×4×4 k-mesh): 8 s (bands at 20 k-points) and 15 s (bands at 108 k-points) on 4 vCPUs (Intel Xeon).", "Our DFT code, r²SCAN single point with band energies, 3 runs (10 atoms, 4×4×4 k-mesh): from 9 s to 12 s (both of those: bands at 320 k-points) on 16 vCPUs (Intel Xeon), summing to 32 s.", "BoltzTraP2, band interpolation and Boltzmann transport (10 atoms, 7 bands, 352 irreducible k-points): 6 s on 4 vCPUs (AMD EPYC).", "Together these used 10 vCPU-minutes."]}}